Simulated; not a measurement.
{"formula": "Mg2Co6C", "space_group": "Fm-3m", "property": "Bader charges", "method": {"name": "r²SCAN, with Bader's analysis of the density", "program": "our DFT code", "known_error": "In our tests on over 100 crystals, our DFT code's and VASP's mean charges of an element differed by 0.01 e in the median, and by about 0.3 e at most, in perchlorates, where our DFT code's match a calculation with all the electrons."}, "notes": ["A Bader charge is not an oxidation state: in a salt it's usually smaller, and in an alloy it also counts how the atoms share the space.", "Our own script averages the atoms' charges, and gives any maximum of the density on a bond between two like atoms of a non-metal or metalloid to those atoms.", "Electrons between the atoms, as in an electride, count as an atom's unless the density has a maximum there.", "The remaining notes are on the crystal's structure and ground state.", "r²SCAN puts the magnetic metals Cr, Fe and Co too low in energy beside many of their compounds, so one that has been made can seem unstable, most of all where that element is among its competing phases.", "r²SCAN can give a metal moments that are too large, or that the real one lacks, and can choose the wrong order."], "values": {"mean_charges_e": {"Mg": 1.58, "Co": -0.32, "C": -1.25}, "mean_basin_volumes_Å3": {"Mg": 5.0, "Co": 13.8, "C": 8.8}}, "structure": {"cell": {"a": 7.4}, "sites": [["Mg", "8c", 0.25, 0.25, 0.25], ["Co", "24e", 0.2577, 0, 0], ["C", "4a", 0, 0, 0]], "relaxed_in": "r²SCAN", "starting_structure": "a calculated one from the Alexandria database"}, "ground_state": {"method": "r²SCAN", "program": "our DFT code", "energy_above_hull_meV_per_atom": 160, "magnetic_order": "ferromagnetic"}, "run_times": {"this_property": ["Our DFT code, r²SCAN single point with Bader charges (9 atoms, 1,024 k-points, spin-polarised): 81 s on 4 vCPUs (Intel Xeon)."]}}